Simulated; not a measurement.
{"stack_from_the_bottom_up": "RuAl(110) | about 7.5 B atoms per nm² | RuAl(110)", "subject": "The electrical resistance and the adhesion of a join that holds foreign atoms, such as an etch, a precursor or the air leaves, as at the floor of a via in a chip's wiring.", "series": ["Conductors on both sides of about 7.5 B atoms per nm² (what changes is the conductor)", "About 7.5 foreign atoms per nm² between two crystals of RuAl(110) (what changes is their element)"], "method": {"structure": "Plane-wave PAW r²SCAN in our DFT code, at 0 K, with a smooth cutoff centred on 450 eV and no spin–orbit coupling. The slab has 103 atoms and 63 Å², with vacuum beyond it and a dipole correction. Its crystals share one plane lattice, at which each bulk was relaxed along the normal. Each lead's outer planes keep that bulk's spacing, and the upper ones move as one block. The rest was relaxed with 12 k-points in the plane and 0.2 eV of Gaussian smearing, without spin.", "search": "The learned potentials PET-MAD-XS and PET-MAD proposed forms, in 900 relaxations and short anneals. Those varied each crystal's translation and twin, the foreign atoms' places, those of a compound's unlike atoms, and the number of each lead's atoms at its face (by whole formula units), which come from or go to its bulk. 4 of 4 independent searches ended within 0.01 J/m² of PET-MAD's lowest. r²SCAN relaxed 12 forms, and the lowest that kept both leads' crystals whole is given. The faces, their orientation and the repeat were chosen, and the foreign atoms were kept at the join and from forming a gas's molecules, so their loss wasn't tried.", "resistance": "Landauer transmission at zero bias between two semi-infinite perfect crystals, from plane-wave PAW DFT in our DFT code, in r²SCAN, PBEsol and LAK (the meta-GGA of Lebeda, Aschebrock and Kümmel), all on one structure. The junction's potential comes from a slab of 203 atoms, with about 15 Å or more of each crystal, k-points that span 38 Å or more, a Gaussian smearing of 0.1 eV and no search for lower electronic states. Each crystal's potential comes from a bulk run of its own. The plane waves fade out smoothly around 450 eV in r²SCAN, 360 eV in PBEsol and 570 eV in LAK. The conductance per area, G, is averaged over the electrons' energies at 300 K, with the atoms at rest, and is summed over 86 inequivalent k-points in r²SCAN, on a fixed mesh of 14×12. With G₁ and G₂ the perfect crystals' ballistic conductances, the specific resistance is 1/G − (1/G₁ + 1/G₂)/2, a formula that takes the arriving electrons' directions to be randomised. 1 fΩ m² is 10⁻¹⁵ Ω m².", "adhesion": "The work of separation is the least that was found for a cut at the join, with the foreign atoms free to take any place on either face, so a fast crack may need more. The leads' atoms only relax after each such move, though that can rebuild a face. None comes from or goes to the bulk on parting, so the faces keep any vacancies of the join. The potentials relaxed 685 partings, and r²SCAN their best 6. Those came from two independent searches, whose works differed by 0.03 J/m² (0.6%). They tried other places for the foreign atoms only in cuts that ran among them or within about a plane of the nearest, though then from any depth, and only relaxed the other cuts. Each half keeps the stack's plane lattice, and was shaken and relaxed by r²SCAN, with no other search for reconstructions. The energies are single points with 26 k-points and 0.15 eV of smearing, extrapolated to none, each with a search for lower electronic states, which tries other magnetic orders in r²SCAN only. PBEsol and RPBE use r²SCAN's structures, scaled evenly to their own mean volume of the two leads."}, "checks_and_errors": {"resistance": "This method missed its lab check. On sharp joins of 27 pairs of elemental metals, the main method differed from the resistances measured in cold, mostly sputtered multilayers by a factor of 1.8 on average, with 16 too high, and several off by over threefold. A magnet counted by a quarter of the sum of its two spins' resistances. Without the 4 pairs that mix most in those samples the mean factor was 1.6. Where two pairs' measurements differ by over 75%, it ordered them rightly 83% of the time. Through a layer of h-BN it was many orders of magnitude under the one measurement, whose transferred sheet may not have been in clean contact. We found no usable measurement for a conducting liner, a residue or a compound's join. As a second code, SIESTA with TBtrans repeated 88 of our smaller junctions in PBEsol, on the same structures and by the same formula. Of those, 53 had a liner or residue, and 81 were drawn at random. It gave no result on 2 more. It hadn't finished 2 more. Our DFT code's whole resistance differed from SIESTA's by a median 1.9%, and by at most 17%.", "adhesion": "Works of adhesion missed our lab check, on 12 similar pairs, nearly all with Cu. Clean cells at 0 K differed from the measurements, most of which were made hot, by 99% of their size on average (10 too high).", "our_tests_of_these_stacks": "In 12 stacks, longer leads with refined k-points moved the resistance by under 4%, but by 9% through graphene. In eight, denser k-points moved the work by under 1%. The structure is far less sure. Nearly tied forms have differed twofold in resistance. In ten such joins a repeat of 1.6 to 2 times the area, with nearly the same amount, changed the resistance by a median 11% and by up to 33%. It changed the work by a median 11% and by up to 43%, except that the weakest join's doubled. Those changes include any misses of the searches. In 12 drawn at random, a search of twice the effort from another seed ended over 0.01 J/m² lower twice and higher twice, by up to 0.09 J/m² (about 4% of a typical work). ", "limits": "A join with foreign atoms is in the lowest form that was found with the conductors' faces free to rearrange, and not as a process would leave it. Leads of one conductor are aligned or twinned, so their clean join has no ordinary grain boundary and little or no resistance, whereas two conductors' has its own. The repeat is too small for wide islands. Semilocal functionals can make an oxide or a halide conduct too well."}, "layers_in_r²SCAN": {"lower RuAl": {"crystal": "CsCl type", "surface_cells": 5, "principal_strains_in_the_plane_percent": [0.0, 0.0], "strain_along_the_normal_percent": 0.0}, "B": {"atoms": {"B": 5}, "atoms_per_nm2": 7.9, "range_of_their_heights_A": 1.68}, "upper RuAl": {"crystal": "CsCl type", "surface_cells": 5, "principal_strains_in_the_plane_percent": [0.0, 0.0], "strain_along_the_normal_percent": 0.0, "least_angle_between_its_closest_rows_and_those_of_the_crystal_below_deg": 0}, "the_conductor's_atoms_at_the_join_beyond_two_perfect_faces": -2}, "resistance": {"by_method": {"r²SCAN": {"specific_resistance_fOhm_m2": 1.28, "conductance_per_fOhm_m2": 0.4966, "perfect_crystal's_ballistic_conductance_per_fOhm_m2": 1.36, "percent_of_channels_reflected": 63.4, "change_in_the_resistance_on_every_other_k_point_percent": -0.9}, "PBEsol": {"specific_resistance_fOhm_m2": 1.24, "conductance_per_fOhm_m2": 0.5072, "perfect_crystal's_ballistic_conductance_per_fOhm_m2": 1.36, "percent_of_channels_reflected": 62.8, "change_in_the_resistance_on_every_other_k_point_percent": -0.8}, "LAK": {"specific_resistance_fOhm_m2": 1.3, "conductance_per_fOhm_m2": 0.4907, "perfect_crystal's_ballistic_conductance_per_fOhm_m2": 1.35, "percent_of_channels_reflected": 63.8, "change_in_the_resistance_on_every_other_k_point_percent": -0.4}}, "range_across_methods_as_percent_of_their_mean": 4.8, "what_it_adds_to_a_via_of_10_by_10_nm_in_r²SCAN_ohm": 12.8}, "adhesion": {"the weakest cut": {"work_of_separation_J_m2": {"r²SCAN": 4.52, "PBEsol": 4.75, "RPBE": 3.85}, "B_atoms_on_each_half": {"lower": 4, "upper": 1}, "outer_layers_of_each_relaxed_half_ending_at_its_face": {"lower": "5 Al + 5 Ru / 4 Al + 4 B + 4 Ru (over 0.8 Å)", "upper": "5 Al + 5 Ru / 5 Al + 5 Ru / 1 B"}, "work_functions_of_the_parted_faces_in_r²SCAN_eV": {"lower half": 4.79, "upper half": 5.02}}}, "other_low_forms": [{"r²SCAN_energy_over_the_given_form_J_m2": 0.071, "the_conductor's_atoms_at_the_join_beyond_two_perfect_faces": 0, "r²SCAN_specific_resistance_fOhm_m2": 1.97}, {"r²SCAN_energy_over_the_given_form_J_m2": 0.097, "the_conductor's_atoms_at_the_join_beyond_two_perfect_faces": 8, "r²SCAN_specific_resistance_fOhm_m2": 1.36}], "with_copper_for_comparison": {"Cu(111) | about 7.5 B atoms per nm² | Cu(111)": {"specific_resistance_fOhm_m2": {"r²SCAN": 0.353, "PBEsol": 0.345, "LAK": 0.369}, "work_of_separation_J_m2": {"r²SCAN": 2.71, "PBEsol": 2.92, "RPBE": 1.92}, "notes": ["On parting, 10 Cu of the leads moved by over 1 Å (up to 1.4), and the work includes whatever that rebuilding gains."]}}, "bonds_and_charges_in_r²SCAN": {"B": {"its_atoms": {"B": {"atoms": 5, "mean_bader_charge_e": -0.36, "mean_hirshfeld_moment_muB": 0.0}}, "their_neighbours": {"B-B": {"shortest_A": 1.66, "within_2.02_A": {"for_each_atom": 1.6, "mean_A": 1.67}}, "B-Al": {"shortest_A": 2.17, "within_2.46_A": {"for_each_atom": 1.0, "mean_A": 2.25}}, "B-Ru": {"shortest_A": 2.01, "within_2.75_A": {"for_each_atom": 4.4, "mean_A": 2.24}}}, "the_leads'_atoms_within_its_range_of_heights": {"Ru": {"atoms": 4, "mean_bader_charge_e": -1.38, "mean_hirshfeld_moment_muB": 0.01}, "Al": {"atoms": 4, "mean_bader_charge_e": 1.76, "mean_hirshfeld_moment_muB": 0.0}}, "the_leads'_atoms_that_it_touches_beyond_that_range": {"Al": {"atoms": 4, "mean_bader_charge_e": 2.16, "mean_hirshfeld_moment_muB": 0.0}, "Ru": {"atoms": 8, "mean_bader_charge_e": -1.79, "mean_hirshfeld_moment_muB": 0.0}}}, "the leads' deeper relaxed planes": {"lower RuAl": {"Al": {"atoms": 10, "mean_bader_charge_e": 2.12, "mean_hirshfeld_moment_muB": 0.0}, "Ru": {"atoms": 10, "mean_bader_charge_e": -2.2, "mean_hirshfeld_moment_muB": -0.01}}, "upper RuAl": {"Ru": {"atoms": 6, "mean_bader_charge_e": -2.27, "mean_hirshfeld_moment_muB": 0.01}, "Al": {"atoms": 8, "mean_bader_charge_e": 2.09, "mean_hirshfeld_moment_muB": 0.0}}}, "net_bader_charge_e_per_nm2": {"B": -2.8}}, "notes": ["From the bottom up, the repeat's layers of atoms around the B are 5 Al + 5 Ru / 5 Al + 5 Ru / 2 B / 4 Al + 4 Ru + 1 B / 2 B / 5 Al + 5 Ru / 5 Al + 5 Ru, with 2.1, 1.4, 0.8, 0.8, 1.4 and 2.1 Å between their mean heights. Those foreign atoms have 4 bonds to each other. The plane there that the fewest bonds between the leads' atoms cross has 73% as many as in the lower crystal, counting a bond as fading from 2.66 to 2.97 Å.", "r²SCAN found moments of up to 0.4 μB in the stack, 0.3 μB in the lower half and 0.3 μB in the upper half, counting the slab's far faces. The other methods' single points lost them, so those moments may be an artefact of r²SCAN."], "structure": {"about": "The relaxed slab. Its first 20 atoms and its next 20 are perfect crystal, which the lower and the upper lead continue.", "cell_A": [[7.3069, 0.0, 0.0], [2.4356, 8.6113, 0.0], [0.0, 0.0, 35.0]], "atoms_A": [["Al", 7.307, 2.583, 8.609], ["Al", 2.436, 6.028, 8.609], ["Al", 2.436, 0.861, 8.609], ["Al", 4.871, 4.306, 8.609], ["Al", 7.307, 7.75, 8.609], ["Ru", 4.871, 1.722, 8.609], ["Ru", 7.307, 5.167, 8.609], ["Ru", 0.0, 0.0, 8.609], ["Ru", 2.436, 3.445, 8.609], ["Ru", 4.871, 6.889, 8.609], ["Al", 6.089, 0.861, 6.5], ["Al", 1.218, 4.306, 6.5], ["Al", 3.653, 7.75, 6.5], ["Al", 3.653, 2.583, 6.5], ["Al", 6.089, 6.028, 6.5], ["Ru", 3.653, 0.0, 6.5], ["Ru", 6.089, 3.445, 6.5], ["Ru", 8.525, 6.889, 6.5], ["Ru", 1.218, 1.722, 6.5], ["Ru", 3.653, 5.167, 6.5], ["Ru", 3.655, 0.003, 23.566], ["Ru", 3.655, 5.17, 23.566], ["Ru", 1.22, 1.726, 23.566], ["Ru", 8.527, 6.892, 23.566], ["Ru", 6.091, 3.448, 23.566], ["Al", 3.655, 7.753, 23.566], ["Al", 1.22, 4.309, 23.566], ["Al", 6.091, 0.864, 23.566], ["Al", 6.091, 6.031, 23.566], ["Al", 3.655, 2.587, 23.566], ["Ru", 4.873, 6.892, 25.675], ["Ru", 2.438, 3.448, 25.675], ["Ru", 0.002, 0.003, 25.675], ["Ru", 7.309, 5.17, 25.675], ["Ru", 4.873, 1.726, 25.675], ["Al", 2.438, 6.031, 25.675], ["Al", 7.309, 2.587, 25.675], ["Al", 7.309, 7.753, 25.675], ["Al", 4.873, 4.309, 25.675], ["Al", 2.438, 0.864, 25.675], ["Al", 3.694, 7.698, 14.897], ["Al", 3.641, 2.582, 14.967], ["Al", 6.085, 6.008, 14.902], ["Al", 6.045, 0.871, 14.804], ["Al", 1.28, 4.384, 14.863], ["Ru", 8.557, 6.933, 15.024], ["Ru", 1.219, 1.66, 14.961], ["Ru", 3.677, 5.171, 15.008], ["Ru", 3.614, 0.02, 14.9], ["Ru", 6.094, 3.398, 15.069], ["Al", 2.454, 6.02, 12.817], ["Al", 2.421, 0.867, 12.747], ["Al", 4.862, 4.319, 12.833], ["Al", 7.315, 7.748, 12.813], ["Al", 7.311, 2.582, 12.827], ["Ru", 7.303, 5.157, 12.833], ["Ru", 2.442, 8.602, 12.824], ["Ru", 2.444, 3.442, 12.829], ["Ru", 4.885, 6.885, 12.804], ["Ru", 4.857, 1.751, 12.813], ["Al", 1.221, 4.305, 10.719], ["Al", 3.652, 7.75, 10.705], ["Al", 3.651, 2.589, 10.701], ["Al", 6.092, 6.024, 10.707], ["Al", 6.09, 0.862, 10.718], ["Ru", 6.091, 3.447, 10.711], ["Ru", 8.524, 6.884, 10.709], ["Ru", 1.211, 1.731, 10.692], ["Ru", 3.653, 5.166, 10.704], ["Ru", 3.661, -0.003, 10.694], ["Ru", 7.339, 5.237, 17.143], ["Ru", 4.889, 1.352, 17.14], ["Ru", 5.022, 6.997, 17.142], ["Ru", 2.397, 3.379, 17.141], ["Al", 4.788, 4.441, 17.143], ["Al", 2.377, 0.88, 17.14], ["Al", 2.497, 5.923, 17.143], ["Al", 9.484, 8.549, 17.118], ["Ru", 6.096, 3.4, 19.22], ["Ru", 3.614, 0.022, 19.385], ["Ru", 3.677, 5.172, 19.28], ["Ru", 1.223, 1.667, 19.328], ["Ru", 8.554, 6.938, 19.264], ["Al", 3.645, 2.584, 19.31], ["Al", 3.692, 7.7, 19.374], ["Al", 1.281, 4.389, 19.417], ["Al", 6.048, 0.873, 19.462], ["Al", 6.083, 6.006, 19.377], ["Ru", 4.861, 1.75, 21.461], ["Ru", 4.887, 6.888, 21.471], ["Ru", 2.442, 3.444, 21.454], ["Ru", 0.006, -0.001, 21.45], ["Ru", 7.308, 5.165, 21.45], ["Al", 2.426, 0.867, 21.532], ["Al", 2.456, 6.027, 21.474], ["Al", 7.309, 2.588, 21.465], ["Al", 7.318, 7.753, 21.479], ["Al", 4.866, 4.32, 21.457], ["B", 6.319, 2.904, 17.144], ["B", 7.759, 3.001, 16.315], ["B", 7.083, 7.638, 16.302], ["B", 7.76, 3.007, 17.971], ["B", 7.077, 7.629, 17.983]]}, "run_times": ["r²SCAN relaxation of a bulk crystal, in our DFT code (2 atoms): 8 s on 16 vCPUs (AMD EPYC).", "r²SCAN relaxation of the bulk crystals on their common plane lattice, in our DFT code (2 atoms): 12 s on 16 vCPUs (AMD EPYC).", "search for the stack's forms with the learned potentials PET-MAD-XS and PET-MAD, 4 runs (105 atoms): 1,204 to 1,590 s each on 16 vCPUs (AMD EPYC, Intel Xeon).", "r²SCAN relaxation of the stack, in our DFT code, 12 runs (103 to 113 atoms): 159 to 564 s each on 16 vCPUs (AMD EPYC, Intel Xeon).", "r²SCAN single point of a strained bulk crystal, in our DFT code (2 atoms): 20 s on 16 vCPUs (AMD EPYC).", "r²SCAN single point, in our DFT code, 4 runs (41 to 105 atoms): 957 to 4,271 s each on 16 vCPUs (Intel Xeon).", "r²SCAN single point, in our DFT code (113 atoms): 1,049 s on 32 vCPUs (Intel Xeon).", "search for the weakest cut with the learned potentials PET-MAD-XS and PET-MAD, 2 runs (103 atoms): 221 to 239 s each on 16 vCPUs (AMD EPYC).", "r²SCAN relaxation of one of the parted halves, in our DFT code, 12 runs (40 to 63 atoms): 39 to 181 s each on 16 vCPUs (AMD EPYC, Intel Xeon).", "PBEsol relaxation of a bulk crystal, in our DFT code (2 atoms): 9 s on 16 vCPUs (AMD EPYC).", "PBEsol single point, in our DFT code, 2 runs (41 to 62 atoms): 176 to 413 s each on 16 vCPUs (Intel Xeon).", "RPBE relaxation of a bulk crystal, in our DFT code (2 atoms): 11 s on 16 vCPUs (AMD EPYC).", "RPBE single point, in our DFT code, 2 runs (41 to 62 atoms): 131 to 454 s each on 16 vCPUs (AMD EPYC, Intel Xeon).", "PBEsol single point, in our DFT code (103 atoms): 16 s on one H100.", "RPBE single point, in our DFT code (103 atoms): 17 s on one H100.", "r²SCAN transmission in our DFT code, 3 runs (203 to 213 atoms): 638 to 823 s each on 32 vCPUs (AMD EPYC).", "PBEsol transmission in our DFT code (203 atoms): 701 s on 32 vCPUs (AMD EPYC).", "LAK transmission in our DFT code (203 atoms): 998 s on 32 vCPUs (AMD EPYC)."]}